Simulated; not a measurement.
{"formula": "GaTa2F11", "space_group": "Ibam", "property": "Bader charges", "method": {"name": "r²SCAN, with Bader's analysis of the density", "program": "our DFT code", "known_error": "In our tests on over 100 crystals, our DFT code's and VASP's mean charges of an element differed by 0.01 e in the median, and by about 0.3 e at most, in perchlorates, where our DFT code's match a calculation with all the electrons."}, "notes": ["A Bader charge is not an oxidation state: in a salt it's usually smaller, and in an alloy it also counts how the atoms share the space.", "Our own script averages the atoms' charges, and gives any maximum of the density on a bond between two like atoms of a non-metal or metalloid to those atoms.", "The values leave out spin–orbit coupling.", "The remaining notes are on the crystal's structure and ground state.", "The gap of a halide in r²SCAN is typically 25 to 35% too narrow, by our tests.", "With spin–orbit coupling a gap in r²SCAN is usually too narrow, so it needn't be nearer the real one than the gap without."], "structure": {"cell": {"a": 7.853, "b": 10.097, "c": 11.927}, "sites": [["Ga", "4a", 0, 0, 0.25], ["Ta", "8j", 0.1143, 0.3144, 0], ["F", "4d", 0.5, 0, 0], ["F", "8j", 0.1342, 0.7103, 0], ["F", "16k", 0.0993, 0.181, 0.1115], ["F", "16k", 0.2376, 0.4038, 0.1129]], "relaxed_in": "r²SCAN", "starting_structure": "a calculated one from the Alexandria database"}, "values": {"mean_charges_e": {"Ga": 0.99, "Ta": 3.29, "F": -0.69}, "mean_basin_volumes_Å3": {"Ga": 22.2, "Ta": 8.8, "F": 15.0}}, "ground_state": {"method": "r²SCAN", "program": "our DFT code", "energy_above_hull_meV_per_atom": 58, "magnetic_order": "none"}, "notes_on_the_results": {"notes": ["The basins leave out 13% of the cell, where the density is under 0.001 electrons per bohr³."]}, "run_times": {"this_property": ["Our DFT code, r²SCAN single point with Bader charges (28 atoms, 96 k-points): 19 s on 16 vCPUs (AMD EPYC)."]}}